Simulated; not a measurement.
{"formula": "In4AsP3", "space_group": "Amm2", "property": "point defect", "of": {"defect": "Si on P's site", "site": ["P", "2b", 0.5, 0, 0.371]}, "method": {"name": "HSE06 supercell at one k-point, with the atoms held where r²SCAN+rVV10 left them after a search in PBEsol, and corrected for its size", "program": "VASP 6.6.1, with our DFT code for the band gap and the permittivities, and pydefect 0.10.1 for the correction", "known_error": "Only two deep acceptors' levels were checked, which were 0.06 and 0.13 eV deeper than measured."}, "notes": ["Charges from +1 to −3 were calculated, in a supercell of 48 atoms whose images lie 11.1 Å apart. There, at one mean-value k-point, away from Γ, VASP relaxed 16 defect structures with PBEsol, and then, with r²SCAN+rVV10, the best at each charge that the defect held. A relaxation stops, often at its first step in the second functional, once it is predicted to gain under 4 meV more in the first or 8 meV in the second, and that gain is counted. One that runs out of steps may have up to 50 meV left. The size correction (after Kumagai and Oba) uses a static permittivity of 13.1 to 13.2 by axis. Of two sites it is on the one that is lowest at a charge of −1, by 0.03 eV in PBEsol. Its other charges were started only there, and on another site its levels may differ.", "Only the nearest neighbours are listed, so longer bonds may be left out."], "caution": "Some of these results are doubtful; see the notes after them.", "structure": {"cell": {"a": 4.195, "b": 8.392, "c": 11.87}, "sites": [["In", "2a", 0, 0, 0], ["In", "2a", 0, 0, 0.4955], ["In", "4e", 0.5, 0.2456, 0.2438], ["As", "2b", 0.5, 0, 0.8704], ["P", "2b", 0.5, 0, 0.371], ["P", "4d", 0, 0.2493, 0.6208]], "relaxed_in": "r²SCAN+rVV10", "starting_structure": "a calculated one from the Materials Project"}, "values": {"host_band_gap_eV": 1.1, "stable_charges": [0, -1], "transition_levels": [{"charges": "0/-1", "above_valence_band_eV": null, "below_conduction_band_eV": null}]}, "ground_state": {"method": "r²SCAN+rVV10", "program": "our DFT code", "energy_above_hull_meV_per_atom": 4, "magnetic_order": "none"}, "notes_on_the_results": {"notes": ["VASP then ran HSE06 on two of the defect's structures and on the perfect cell, with the atoms held. Those are the states that were stable in r²SCAN or might become so, and the hybrid hasn't tested any other charge. The valence-band top is the perfect cell's highest level, moved by r²SCAN's step from its k-point to the true top, and the gap of 1.1 eV is HSE06's by our DFT code.", "A carrier is widely spread in the hybrid. In so small a cell its exchange with itself and the size correction then make its level too deep, so that isn't settled. In our tests such acceptors came out 0.15 to 0.35 eV deeper than measured.", "As the Fermi level rises through the gap, the defect's charge goes from 0 to −1. (0/−1) isn't settled, and came out 0.22 eV above the valence-band top and 0.88 eV below the conduction-band bottom. No positive state was found to be stable in the gap.", "Counting from the valence-band top, the study from r²SCAN+rVV10's energies, in the same gap, has (0/−1) shallow, about 0.023 eV from the valence-band top by a hydrogen-like model.", "At a charge of −1, it has 4 In at 2.54 Å, where P had 4 In at 2.56 Å. At a charge of 0, with one unpaired electron and 44% of the atoms' spin on one Si, two As, one In and two P, it has 4 In at 2.53 to 2.57 Å, where P had 4 In at 2.56 Å.", "At a charge of 0 a carrier has a wide orbital, which in so small a cell gains up to 0.10 eV too much by exchange with itself, so it may be bound that much less.", "The remaining notes are on the crystal's structure and ground state.", "At its size, the gap in r²SCAN+rVV10 is typically 20 to 40% too narrow, by our tests, and can be under half the real one."]}, "run_times": {"this_property": ["Our DFT code, r²SCAN single point, 2 runs (8 atoms): 9 s (54 k-points) and 14 s (225 k-points) on 4 vCPUs (AMD EPYC).", "Our DFT code, r²SCAN single point with band energies (8 atoms, 120 k-points, bands at 124 k-points): 11 s on 16 vCPUs (AMD EPYC).", "Our DFT code, r²SCAN single point with band energies, 2 runs (8 atoms, bands at 4 k-points): 7 s (96 k-points) and 10 s (120 k-points) on 4 vCPUs (AMD EPYC).", "Our DFT code, HSE06 single point with band energies (8 atoms, 105 k-points, bands at 1 k-point): 61 s on 16 vCPUs (AMD EPYC).", "Our DFT code, r²SCAN DFPT Γ-point phonons, permittivity and Born charges with their ground state (8 atoms, 225 k-points, further k-points of its own for the field's response): 78 s on 16 vCPUs (AMD EPYC).", "pydefect, finite-size charge corrections, 16 runs: 2 to 3 s each on 4 vCPUs (AMD EPYC), summing to 35 s.", "Its runs, timed or not, include those on the perfect crystal, and the semilocal search for the defect's structures."]}}